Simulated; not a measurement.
{"material": "amorphous Al₆₈Mg₂₂Si₁₀ oxide", "nominal_atomic_percent": {"Al": 27.87, "Mg": 9.02, "O": 59.02, "Si": 4.1}, "how_its_cells_were_made": "The learned potential PET-MAD-S 1.6 cooled 6 melts of about 100 atoms (starting temperature 3100 to 3400 K) at 68 to 74 K/ps, with its pressure corrected to DFT's, to 45% of their starting temperature, and then to 300 K in a few ps. VASP, in r²SCAN+rVV10 without spin, then relaxed each glass's atoms and volume at 0 K. Springs kept the hot anions from pairing. So fast a quench leaves more disorder than a real glass has, and the composition may really crystallise or unmix.", "cell": "Number 1 of 6. One cell's values scatter about the glass's.", "atoms_in_the_cell": {"Al": 28, "Mg": 9, "O": 59, "Si": 4}, "structure": {"method": "A learned potential's quench, last relaxed in r²SCAN+rVV10 by our DFT code.", "cubic_cell_side_angstrom": 10.138, "positions_angstrom": {"Al": [[5.08, 4.03, 8.01], [1.95, 3.2, 9.47], [1.63, 3.7, 3.19], [5.09, 6.79, 6.4], [8.99, 6.25, 4.87], [8.39, 8.05, 1.59], [2.84, 8.78, 7.33], [3.88, 8.66, 3.95], [10.05, 8.5, 6.63], [9.55, 9.39, 4.15], [8.21, 3.71, 6.69], [1.31, 8.56, 2.56], [4.56, 1.07, 6.1], [6.56, 3.72, 1.23], [7.61, 1.19, 1.57], [5.98, 9.1, 2.32], [7.5, 8.2, 8.26], [0.33, 5.04, 7.47], [2.46, 3.51, 6.17], [5.02, 2.22, 9.8], [6.92, 8.84, 5.4], [8.52, 5.8, 9.84], [5.37, 4.12, 5.4], [6.63, 6.28, 3.48], [5.51, 6.36, 9.51], [2.08, 0.98, 4.71], [8.91, 4.14, 2.49], [4.31, 4.77, 1.46]], "Mg": [[8.6, 2.9, 9.57], [3.49, 8.12, 0.56], [7.14, 1.2, 7.4], [0.62, 8.26, 9.72], [6.8, 1.63, 4.2], [4.33, 1.74, 2.92], [2.82, 6.14, 8.71], [2.0, 6.53, 5.25], [0.7, 1.44, 7.32]], "O": [[2.53, 2.22, 3.52], [6.81, 7.42, 2.1], [2.82, 1.77, 6.26], [7.69, 7.38, 4.65], [2.73, 4.86, 2.21], [3.58, 7.68, 6.09], [1.31, 9.54, 6.84], [4.58, 0.53, 10.0], [5.93, 4.52, 9.69], [5.1, 8.19, 9.49], [8.24, 4.48, 0.85], [4.05, 6.15, 0.38], [1.57, 2.6, 1.08], [1.34, 3.56, 7.61], [5.81, 5.05, 2.34], [3.67, 3.37, 9.16], [8.69, 0.76, 3.63], [8.21, 5.29, 3.6], [4.75, 3.01, 1.37], [10.05, 3.03, 3.34], [1.12, 9.81, 1.04], [7.57, 9.56, 1.26], [5.46, 2.16, 7.9], [0.15, 7.4, 5.26], [4.26, 9.87, 7.51], [0.46, 1.65, 5.41], [5.15, 2.53, 4.72], [2.45, 7.68, 3.68], [4.19, 8.94, 2.15], [1.09, 9.89, 3.83], [4.73, 5.97, 7.95], [6.06, 0.74, 2.63], [1.83, 4.5, 4.84], [4.01, 4.18, 6.51], [9.17, 4.74, 8.62], [9.27, 8.26, 8.17], [1.57, 5.02, 9.93], [6.55, 4.23, 6.77], [7.2, 6.77, 9.23], [6.46, 7.86, 6.84], [5.65, 8.53, 4.13], [0.37, 5.07, 2.25], [1.49, 6.27, 7.26], [6.3, 0.42, 5.79], [9.29, 5.01, 6.12], [8.71, 2.31, 7.7], [8.74, 9.43, 5.77], [9.34, 7.13, 0.45], [6.8, 9.81, 8.56], [5.47, 5.82, 4.89], [9.3, 1.54, 0.78], [1.69, 7.28, 1.23], [2.46, 8.13, 8.93], [7.56, 2.84, 2.52], [1.15, 1.49, 9.17], [6.84, 2.17, 0.17], [8.15, 2.7, 5.21], [9.64, 8.28, 2.79], [3.69, 0.12, 4.7]], "Si": [[1.55, 5.65, 1.32], [9.39, 2.03, 4.42], [5.18, 9.68, 8.89], [0.76, 1.23, 0.63]]}}, "density": {"method": "The volume that VASP's r²SCAN+rVV10 gave after the learned potential's quench.", "known_error": "It was 4% from the measured density (root mean square) in 45 oxide glasses and dense films.", "g_per_cm3": 3.24}, "thermal_conductivity": {"method": "Calculated by the harmonic theory of Allen and Feldman, in r²SCAN+rVV10 without spin, by our plane-wave PAW DFT code. That relaxed the cell's atoms again at its volume, to 0.003 eV/Å, and found its force constants by perturbation theory, at 500 eV and Γ. They were interpolated to 4×4×4 wavevectors, with the long-ranged forces of the Born charges. A mode's diffusivity sums its couplings to the others by the heat flux, and we gave that sum's delta function a Gaussian's standard deviation of 1.5 meV, which is four spacings of the lower half of the modes. The modes have Bose–Einstein statistics, and the structure is frozen at every temperature. Anharmonicity, the long free paths of sound waves, any electrons' heat and a film's interfaces are left out.", "known_error": "It usually reads low, and it failed its check on films. For about 55 bulk oxide glasses at room temperature, it gave a median 0.8 of the measured value, and 0.65 to 1.1 for eight in ten. About a quarter of those were measured as diffusivities, which we multiplied by our own heat capacities. For 19 oxide and nitride films the median was 0.8 too, but that range was 0.5 to 1.6, and it predicted the changes between one laboratory's films no better than assuming none. In–Zn and In–Ga–Zn oxides read 0.45 to 0.75, and no oxide of Hf or Zr could be checked. Other temperatures are nearly unchecked, and the cold values can be much lower still, as Si₃N₄'s was at 100 K.", "cautions": ["Some of these results are doubtful; see the notes after them."], "at_300_k_w_per_m_k": 1.53, "along_x_y_and_z_at_300_k_w_per_m_k": [1.7, 1.48, 1.4], "by_temperature_w_per_m_k": {"100 K": 0.563, "150 K": 0.914, "200 K": 1.18, "250 K": 1.38, "300 K": 1.53, "400 K": 1.71, "500 K": 1.82, "600 K": 1.88}, "notes_on_the_results": {"cautions": ["In this cell, the Bragg reflections are near or over our limit for a glass, so there may be some crystalline order."]}}, "dielectric_response": {"method": "Perturbation theory in r²SCAN+rVV10 by our DFT code, on a shifted 2×2×2 mesh, with the ions' part from the harmonic modes at Γ. One soft mode can dominate that part in a cell.", "known_error": "These weren't themselves checked against measurements. In 356 oxide cells both constants were a median 2% above those of a method in VASP, whose static constant erred by about 25% against measured oxides. That one was 1.6 to 1.8 times too high for five of nine films with much La or Zr, and only 0.4 to 0.6 of the four highest measured constants, those of Nb₂O₅, SrTa₂O₆, LaLuO₃ and a bismuth borate.", "electronic_dielectric_constant": 2.86, "static_dielectric_constant": 9.65, "mean_born_charges_e": {"Al": 2.78, "Mg": 2.05, "O": -1.85, "Si": 3.16}}, "run_times": ["r²SCAN+rVV10 relaxation, perturbation theory with a field and Allen–Feldman sums in our DFT code (100 atoms): 324 s on 16 vCPUs (AMD EPYC)."]}